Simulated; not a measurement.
{"formula": "Pd4CuSb2", "space_group": "P4/mmm", "property": "relaxed structure and formation energy", "method": {"name": "r²SCAN", "program": "dft", "known_error": "On compounds other than oxides and halides in our tests, it missed measured formation enthalpies by 0.06 eV per atom and volumes by 1.6% on average. Its competing phases and elements may have used any of our builds. Put on one zero, their energies agreed within 0.13 meV per atom in nine of ten, but about one magnetic run in fifty ended in another state."}, "notes": ["The values with spin–orbit coupling rest on a further run, with no atom moved. All the others leave it out.", "The hull is built from a list of measured and predicted phases of these elements, in the same method. Most of those were relaxed by a learned potential and then loosely by DFT, which in a few left the potential's cell as it was.", "In our tests the cohesive energies of 22 transition metals missed by 0.4 eV per atom on average, and a compound carries its elements' errors in proportion.", "The states at the Fermi level are averaged over about 0.1 eV.", "A label such as Sb1 counts that element's sites, in the structure's order.", "The formation energy is relative to fcc Pd (ferromagnetic in r²SCAN, unlike the real metal; the moments lower that metal by about 10 meV per Pd atom), fcc Cu and rhombohedral Sb.", "Our list of phases has no other structure of this formula, so none was compared."], "structure": {"cell": {"a": 4.439, "c": 6.167}, "sites": [["Pd", "4i", 0, 0.5, 0.2486], ["Cu", "1a", 0, 0, 0], ["Sb", "1b", 0, 0, 0.5], ["Sb", "1c", 0.5, 0.5, 0]], "relaxed_in": "r²SCAN", "before_relaxation": {"source": "a calculated one from the Alexandria database", "space_group": "P4/mmm", "cell": {"a": 4.365, "c": 6.545}, "sites": [["Pd", "4i", 0, 0.5, 0.2516], ["Cu", "1a", 0, 0, 0], ["Sb", "1b", 0, 0, 0.5], ["Sb", "1c", 0.5, 0.5, 0]]}}, "values": {"formation_energy_eV_per_atom": -0.324, "energy_above_hull_meV_per_atom": 59, "cohesive_energy_eV_per_atom": 3.95, "band_gap_eV": 0.0, "states_at_fermi_level_per_eV_per_atom": 0.45, "unenhanced_sommerfeld_coefficient_mJ_per_K2_per_mol_of_atoms": 1.07, "density_g_per_cm3": 10.01, "volume_Å3_per_atom": 17.36, "magnetic_order": "none", "formation_energy_with_spin_orbit_eV_per_atom": -0.315, "band_gap_with_spin_orbit_eV": 0.0, "states_at_fermi_level_with_spin_orbit_per_eV_per_atom": 0.46, "dimensions_of_bonding": 3, "is_polar": false, "nearest_neighbours_Å": {"Pd–Cu": 2.7, "Pd–Sb": 2.7}, "neighbours": {"Pd": "2 Cu at 2.70 Å, 4 Sb (2 at 2.70 and 2 at 2.71 Å) and 6 Pd (1 at 3.07, 1 at 3.10 and 4 at 3.14 Å)", "Cu": "8 Pd at 2.70 Å and 6 Sb (2 at 3.08 and 4 at 3.14 Å)", "Sb1": "8 Pd at 2.71 Å and 2 Cu at 3.08 Å", "Sb2": "8 Pd at 2.70 Å and 4 Cu at 3.14 Å [distorted cuboctahedron]"}, "lowest_mixture_of_other_formulas": [{"formula": "Pd2Sb", "space_group": "Cmc2_1", "share_of_atoms": 0.857, "formation_energy_eV_per_atom": -0.446, "structure_is_from": "the Materials Project"}, {"formula": "Cu", "share_of_atoms": 0.143}], "energy_above_that_mixture_meV_per_atom": 59}, "notes_on_the_results": {"notes": ["DFT reaches this structure both by itself and after a learned potential has taken the relaxation's first steps. No distortion of lower symmetry was looked for, except any that an order of spins or orbitals brings, so the crystal may be unstable against one.", "No lower state came from starting with parallel spins."]}, "run_times": {"relaxation_and_ground_state": ["The learned potential PET-MAD, first guess at the structure, which DFT may not use (7 atoms): 14 s on 4 vCPUs (AMD EPYC).", "r²SCAN single point, 6 runs (7 atoms): from 8 s (256 k-points, light settings) to 16 s (720 k-points) on 4 vCPUs (AMD EPYC), summing to 72 s.", "r²SCAN relaxation, 4 runs (7 atoms): from 10 s (108 k-points, 4 steps) to 35 s (300 k-points, 13 steps) on 4 vCPUs (AMD EPYC), summing to 84 s.", "r²SCAN single point with band energies (7 atoms, 392 k-points, bands at 186 k-points): 17 s on 4 vCPUs (AMD EPYC).", "r²SCAN single point with density of states (7 atoms, 245 k-points, 1,960-point k-mesh for the density of states): 14 s on 4 vCPUs (AMD EPYC).", "r²SCAN+SOC single point with density of states (7 atoms, 245 k-points, 1,960-point k-mesh for the density of states): 15 s on 16 vCPUs (AMD EPYC).", "Together these used 17 vCPU-minutes."]}}